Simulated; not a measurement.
{"formula": "Ba2SrSb2", "space_group": "P2_1/c", "property": "Mössbauer parameters", "of": {"nucleus": "121Sb"}, "method": {"name": "r²SCAN+rVV10", "program": "dft", "known_error": "In our tests its isomer shifts missed 16 measured ones by 0.5 mm/s on average, and its quadrupole couplings missed 83 measured ones of various elements, three of them Sb's, by 10% in the median."}, "notes": ["The parameters are for atoms at rest. Velocities are for the γ ray of 37.13 keV. The coupling is eQVzz, for the ground level's tabulated quadrupole moment Q of −543 mb (Stone, IAEA, INDC(NDS)-0833, 2021). A site's number counts its element's sites in the structure's order.", "The isomer shift is against InSb, from the density at the nucleus by a straight line that is fitted to the measured shifts of 16 sites. In our tests that line put InSb itself at +0.47 mm/s, and not at zero. How well it ranks similar crystals hasn't been tested.", "Spin–orbit coupling is left out, which can move the gradients at and beside Sb. In our tests it moved some heavy elements' by next to nothing, and Bi's in Bi₂Se₃ by over half.", "The remaining notes are on the crystal's structure and ground state.", "The gap in r²SCAN+rVV10 is typically 20 to 30% too narrow, by our tests."], "structure": {"cell": {"a": 11.081, "b": 8.969, "c": 8.807, "beta": 94.94}, "sites": [["Ba", "4e", 0.0759, 0.2302, 0.0233], ["Ba", "4e", 0.313, 0.6992, 0.976], ["Sr", "4e", 0.3785, 0.1093, 0.8341], ["Sb", "4e", 0.1241, 0.5616, 0.2409], ["Sb", "4e", 0.3712, 0.0634, 0.2027]], "relaxed_in": "r²SCAN+rVV10", "starting_structure": "a calculated one from the Alexandria database"}, "values": {"sites": {"Sb1": {"isomer_shift_mm_per_s": 1.23, "quadrupole_coupling_mm_per_s": 1.04, "Vzz_1e21_V_per_m2": -2.37, "asymmetry": 0.22, "Vzz_axis": "at 23° to its shortest bond (to Sr)"}, "Sb2": {"isomer_shift_mm_per_s": 1.02, "quadrupole_coupling_mm_per_s": -3.05, "Vzz_1e21_V_per_m2": 6.95, "asymmetry": 0.66, "Vzz_axis": "at 65° to its shortest bond (to Sr)"}}, "mean_isomer_shift_mm_per_s": 1.13}, "ground_state": {"method": "r²SCAN+rVV10", "program": "dft", "energy_above_hull_meV_per_atom": 50, "magnetic_order": "none"}, "notes_on_the_results": {"notes": ["By Löwdin's projections, Sb1's valence shell holds 1.53 s and 4.05 p electrons, of which the p orbital along the axis of Vzz holds 1.37 electrons, and the two across it 1.34 each on average; Sb2's valence shell holds 1.53 s and 4.06 p electrons, of which the p orbital along the axis of Vzz holds 1.33 electrons, and the two across it 1.36 each on average. These counts move charge from anions to cations, so they compare only between sites with like neighbours, and to about 0.03 electron. In our tests an imbalance of under 0.2 electron followed the gradient poorly. In a few test crystals an s electron was worth about −19 mm/s of shift, and a p electron +1."]}, "run_times": {"this_property": ["r²SCAN+rVV10 single point with electric field gradients (20 atoms, 54 k-points): 25 s on 16 vCPUs (AMD EPYC).", "r²SCAN+rVV10 single point (20 atoms, 54 k-points): 34 s on 16 vCPUs (AMD EPYC).", "Together these used 16 vCPU-minutes."]}}